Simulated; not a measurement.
{"reaction": "[Ga(H₂O)₆]³⁺ + C₆H₁₈N₄ ⇌ [Ga(C₆H₁₉N₄)(OH)(H₂O)₂]³⁺ + 3 H₂O", "what": "Binding of C₆H₁₈N₄, to give Ga(III) with 1 × triethylenetetramine, at a net charge of +3", "ligand": {"name": "triethylenetetramine", "as_a_neutral_molecule": "C₆H₁₈N₄", "SMILES_without_its_movable_protons,_and_with_its_donors_numbered": "[NH2:1]CC[NH:2]CC[NH:3]CC[NH2:4]"}, "about": "An equilibrium in water at 25 °C and infinite dilution, of the sort that decides what wet etches, cleans and polishes dissolve and keep in solution. A complex here has one central atom, and is given in its lowest form found, with whatever number of bound waters that has. Ions and ligands are crossed to fill series, so many of these species would really precipitate, polymerise or react further, or form too slowly to be seen, and none of that is considered.", "series": ["Binding of C₆H₁₈N₄, to give M(III) with 1 × triethylenetetramine, at a net charge of +3", "Binding of L, with a charge of 0, to give Ga(III) with 1 × L, at a net charge of +3", "Binding of C₆H₁₈N₄, to give Ga(III) with n × triethylenetetramine, at a net charge of +3"], "method": {"solvent": "There are two models of the water, both inside a continuum. The fuller one gives each solute 12 explicit outer waters, beyond any that are bound to its centre. The other has no outer waters. The continuum has no hydrogen bonds, and hydrates small or highly charged ions too weakly, so without outer waters a reaction that neutralises charge is often too favourable by many powers of ten.", "structures": "The learned potential OrbMol-v2, with a cheap continuum and corrections from DFT, searched the number of bound waters, the donors, the protons' places, the shape and the conformation. The lowest forms were then relaxed in B3LYP-D4 by PySCF, in C-PCM water with SMD's radii, with def2-SVP on H to F, def2-TZVP on heavier atoms (less the main groups' f functions), and diffuse functions on N, chalcogens and halogens. They were ranked by their free energy in ωB97M-V, the main method, less 8 kJ/mol for each bound water, which is our estimate of its gain from outer waters. The lowest was given outer waters, as were any close second and any likely form with one or two more bound waters, which may last only among outer ones. The lowest of those was then taken, by that method and the potential's vibrations, or by DFT's own where those were in doubt. It's used in every method. The model with no outer waters uses the form from which that cluster was begun, which needn't be its own lowest. Except under its clusters, a species is described below as it is with no outer waters.", "outer_waters": "The learned potential searched about 250 arrangements of the outer waters on that form, and B3LYP-D4 relaxed the whole of the likeliest cluster in which the solute keeps its protons and ligands. Its vibrations are from one-sided differences of DFT's forces, less the potential's estimate of their anharmonic error. A solute X has the chemical potential of X(H₂O)₁₂, less that of (H₂O)₁₂ at a twelfth of the liquid's concentration. One minimum so stands for the liquid's many arrangements. Bound waters may come off as it relaxes, which leaves more than 12 outer ones, and those further ones are subtracted at water's own chemical potential. The solute's conformation isn't searched again among the waters, so it may keep an inner hydrogen bond that they would really open. A free ligand, or an ion with only water's ligands, usually has the mean of two or three independent searches. Any CCSD(T) value with outer waters is ωB97M-V's, plus what CCSD(T) changes in the reaction without them, in which each proton is for this counted as H₃O⁺ less H₂O. There is none if a species has another form among the waters.", "free_energies": "All methods share the terms for nuclear motion: a rigid rotor with B3LYP-D4's unscaled harmonic vibrations, from differences of its forces, with Grimme's free-rotor entropy for modes under about 100 cm⁻¹. Small imaginary wavenumbers, which waters' nearly free turns often give, count as real. The terms include the spin's multiplicity and the symmetry number, which for a complex and its clusters is that of its donors on the nearest ideal polyhedron, halved if it's chiral and its ligand isn't. A linear complex has the whole molecule's, if that is larger. Other forms, conformers and orbital degeneracy aren't counted. Solutes are at 1 mol/L, and water is the pure liquid.", "energies": "Final energies are single points by PySCF, in the def2-TZVPD basis with density fitting, in SMD's continuum of water at 25 °C, with SMD18's radii for Br and I and at least 2 Å for each metal. Elements past Kr have def2's scalar-relativistic core potentials, and there is no other relativity, no spin–orbit coupling and no counterpoise correction. The second continuum is C-PCM, with 1.2 times the van der Waals radii (1.32 Å for H, and at least 2.4 Å for metals) and no surface tensions. The values in a vacuum are on the same structures. There most ions with two or more negative charges don't bind their last electrons, which only the basis holds in.", "water": "With outer waters, a water molecule's chemical potential is the step from (H₂O)₁₂ to (H₂O)₁₃, by the means of about 16 searches of each. Without them, it's that of one molecule in the continuum, at 55.34 mol/L.", "properties": "Charges, spins and Wiberg's bond orders are of ωB97M-V's orbitals in SMD, in intrinsic atomic orbitals that are built on the free atoms' Hartree–Fock orbitals. The frontier levels are that calculation's too, where the lowest empty one is often a diffuse state, and the dipole is about the centre of mass.", "tests": "Of 464 species that were searched again with twice the starts, 13 came out over 14 kJ/mol lower with outer waters, which is 2.5 powers of ten in a constant, and 13 as much higher. The largest fall was 25 kJ/mol. Of 925 searches of outer waters on ions that had several, 1 ended over 25 kJ/mol above their middle one, or the lower of two. Such a stray is left out, but wouldn't be noticed in a complex with a ligand, which nearly always has only one. In 189 reactions with no outer waters, ωB97M-V/def2-QZVPPD was 2.9 kJ/mol from the main method on average (4.2% of their free energies' mean size). In 189 reactions with no outer waters, ωB97M-V by Psi4 was 0.9 kJ/mol from the main method on average (1.3% of their free energies' mean size).", "runs": "The runs below include those on rival forms, whose warnings needn't apply to the forms that are used."}, "results": [{"model": "with 12 outer waters", "equation": "[Ga(H₂O)₆]³⁺ + C₆H₁₈N₄ ⇌ [Ga(C₆H₁₉N₄)(OH)(H₂O)₂]³⁺ + 3 H₂O", "known_error": "Against 553 binding constants that were measured, or follow from measured constants, ωB97M-V's values with 12 outer waters were 2.5 powers of ten off on average (50% of their mean size), with a mean error of +1.8. The other methods' average misses were: PBE0-D3(BJ) 3.3, r²SCAN-D4 2.9, CCSD(T) 2.5 (on 131). Between like-charged cases that differ only in the ion or the ligand, the 2741 changes were off by 67% of their measured mean size, and 92% of the 1754 of a power of ten or more had the right sign. Within one oxidation state, the 2708 changes were off by 67% of their measured mean size, and 92% of the 1736 of a power of ten or more had the right sign. The check of ωB97M-V, whose marks were 2 powers of ten, 50% and 85%, was missed. For the 80 with a ligand that we class, like this one, as binding by three or more donors, the mean error was +6.2, with a standard deviation of 4.0. For the 7 with this ion, the mean error was +3.3, with a standard deviation of 3.2. For the 3 with this ligand, the mean error was +5.8. Too few have this case's charges to give an error for those.", "scatter": "Independent searches of one solute's outer waters scatter by about 6 kJ/mol, which here is a standard deviation of about 1.3 in the value.", "log₁₀ K of binding": {"ωB97M-V": 22.2, "PBE0-D3(BJ)": 24.6, "r²SCAN-D4": 20.9}, "agreement": "The 3 methods agree in sign, and span 3.7, or 17% of ωB97M-V's value. They share the structures and the model of the water, whose errors aren't in that spread."}, {"model": "with no outer waters", "equation": "[Ga(H₂O)₆]³⁺ + C₆H₁₈N₄ ⇌ [Ga(C₆H₁₉N₄)(OH)(H₂O)₂]³⁺ + 3 H₂O", "known_error": "Against 553 binding constants that were measured, or follow from measured constants, ωB97M-V's values with no outer waters were 9.3 powers of ten off on average (185% of their mean size), with a mean error of +9.3. The other methods' average misses were: PBE0-D3(BJ) 10.0, r²SCAN-D4 10.1, LC-ωPBE-D3(BJ) 10.4, CCSD(T) 9.1 (on 188). Between like-charged cases that differ only in the ion or the ligand, the 2741 changes were off by 121% of their measured mean size, and 93% of the 1754 of a power of ten or more had the right sign. Within one oxidation state, the 2708 changes were off by 120% of their measured mean size, and 93% of the 1736 of a power of ten or more had the right sign. The check of ωB97M-V, whose marks were 2 powers of ten, 50% and 85%, was missed. For the 80 with a ligand that we class, like this one, as binding by three or more donors, the mean error was +16.8, with a standard deviation of 9.9. For the 7 with this ion, the mean error was +16.2, with a standard deviation of 8.6. For the 3 with this ligand, the mean error was +14.2. Too few have this case's charges to give an error for those.", "log₁₀ K of binding": {"ωB97M-V": 35.4, "PBE0-D3(BJ)": 38.3, "r²SCAN-D4": 35.5, "LC-ωPBE-D3(BJ)": 40.3}, "agreement": "The 4 methods agree in sign, and span 4.9, or 14% of ωB97M-V's value. They share the structures and the model of the water, whose errors aren't in that spread.", "in_another_continuum": {"ωB97M-V in C-PCM": 45.1}}], "free_energy's_parts_kJ_per_mol": {"ωB97M-V energy in a vacuum": -504.2, "ωB97M-V SMD solvation": 320.2, "B3LYP-D4 nuclear motion, with spin and symmetry": -18.4, "total with no outer waters": -202.3, "ωB97M-V change to the model with outer waters": 75.5, "total with 12 outer waters": -126.8}, "species": [{"species": "[Ga(H₂O)₆]³⁺", "spin": "singlet", "coordination_number": 6, "shape": "octahedral", "bonds_to_the_centre": [{"donor": "H₂O", "B3LYP-D4_lengths_Å": [1.991, 1.992, 1.993, 1.997, 1.997, 1.997], "ωB97M-V_bond_orders": [0.4, 0.4, 0.4, 0.41, 0.41, 0.41]}], "ωB97M-V_charges_e": {"Ga": 1.45, "H₂O, on average": 0.26}, "most_positive_proton": {"on": "O", "ωB97M-V_charge_e": 0.459, "B3LYP-D4_bond_length_Å": 0.974}, "ωB97M-V_levels_eV": {"highest filled": -13.334, "lowest empty": 0.024}, "ωB97M-V_dipole_D": 5.44, "ωB97M-V_SMD_solvation_energy_kJ_per_mol": -2002.0, "B3LYP-D4_zero_point_energy_kJ_per_mol": 399.4, "symmetry_number": 24, "searched": {"relaxations by the learned potential": 264, "constitutions ranked by DFT": 7, "forms that DFT began to relax": 4}, "its_clusters_with_outer_waters": [{"hydrogen_bonds_given_to_the_outer_waters": 12, "hydrogen_bonds_taken_from_them": 1, "ωB97M-V_charge_on_them_e": 1.03, "B3LYP-D4_bonds_to_the_centre_Å": {"H₂O": [1.981, 1.985, 1.989, 1.994, 2.031, 2.034]}, "ωB97M-V_chemical_potential_less_that_with_no_outer_waters_kJ_per_mol": -91.6}, {"hydrogen_bonds_given_to_the_outer_waters": 12, "hydrogen_bonds_taken_from_them": 2, "ωB97M-V_charge_on_them_e": 1.04, "B3LYP-D4_bonds_to_the_centre_Å": {"H₂O": [1.981, 1.982, 1.991, 1.997, 2.013, 2.026]}, "ωB97M-V_chemical_potential_less_that_with_no_outer_waters_kJ_per_mol": -92.7}, {"hydrogen_bonds_given_to_the_outer_waters": 12, "hydrogen_bonds_taken_from_them": 1, "ωB97M-V_charge_on_them_e": 1.04, "B3LYP-D4_bonds_to_the_centre_Å": {"H₂O": [1.988, 1.988, 1.991, 1.993, 2.008, 2.031]}, "ωB97M-V_chemical_potential_less_that_with_no_outer_waters_kJ_per_mol": -103.5}]}, {"species": "C₆H₁₈N₄", "spin": "singlet", "most_positive_proton": {"on": "N", "ωB97M-V_charge_e": 0.29, "B3LYP-D4_bond_length_Å": 1.02}, "ωB97M-V_most_negative_donor's_charge_e": -0.72, "ωB97M-V_levels_eV": {"highest filled": -8.602, "lowest empty": 1.376}, "ωB97M-V_dipole_D": 4.63, "ωB97M-V_SMD_solvation_energy_kJ_per_mol": -67.5, "B3LYP-D4_zero_point_energy_kJ_per_mol": 678.5, "symmetry_number": 1, "searched": {"relaxations by the learned potential": 220, "constitutions ranked by DFT": 1, "forms that DFT began to relax": 5}, "its_clusters_with_outer_waters": [{"hydrogen_bonds_given_to_the_outer_waters": 1, "hydrogen_bonds_taken_from_them": 4, "ωB97M-V_charge_on_them_e": -0.45, "ωB97M-V_chemical_potential_less_that_with_no_outer_waters_kJ_per_mol": 5.8}, {"hydrogen_bonds_given_to_the_outer_waters": 3, "hydrogen_bonds_taken_from_them": 4, "ωB97M-V_charge_on_them_e": -0.43, "ωB97M-V_chemical_potential_less_that_with_no_outer_waters_kJ_per_mol": 3.6}, {"hydrogen_bonds_given_to_the_outer_waters": 0, "hydrogen_bonds_taken_from_them": 4, "ωB97M-V_charge_on_them_e": -0.45, "ωB97M-V_chemical_potential_less_that_with_no_outer_waters_kJ_per_mol": 2.7}]}, {"species": "[Ga(C₆H₁₉N₄)(OH)(H₂O)₂]³⁺", "spin": "singlet", "coordination_number": 6, "shape": "octahedral", "opposite_each_other": ["H₂O and amine N (like atom 1) of C₆H₁₉N₄", "H₂O and amine N (like atom 2) of C₆H₁₉N₄", "OH and amine N (like atom 2) of C₆H₁₉N₄"], "bonds_to_the_centre": [{"donor": "amine N (like atom 1) of C₆H₁₉N₄", "B3LYP-D4_lengths_Å": [2.09], "ωB97M-V_bond_orders": [0.43]}, {"donor": "amine N (like atom 2) of C₆H₁₉N₄", "B3LYP-D4_lengths_Å": [2.096, 2.121], "ωB97M-V_bond_orders": [0.42, 0.4]}, {"donor": "OH", "B3LYP-D4_lengths_Å": [1.884], "ωB97M-V_bond_orders": [0.61]}, {"donor": "H₂O", "B3LYP-D4_lengths_Å": [2.121, 2.133], "ωB97M-V_bond_orders": [0.33, 0.34]}], "ωB97M-V_charges_e": {"Ga": 1.22, "C₆H₁₉N₄": 1.84, "OH": -0.48, "H₂O, on average": 0.21}, "the_ligands'_movable_protons_are_on": {"amine N (like atom 1)": 1}, "most_positive_proton": {"on": "O", "ωB97M-V_charge_e": 0.443, "B3LYP-D4_bond_length_Å": 0.972}, "ωB97M-V_levels_eV": {"highest filled": -10.825, "lowest empty": 0.394}, "ωB97M-V_dipole_D": 5.95, "ωB97M-V_SMD_solvation_energy_kJ_per_mol": -1656.9, "B3LYP-D4_zero_point_energy_kJ_per_mol": 906.9, "symmetry_number": 0.5, "searched": {"relaxations by the learned potential": 264, "constitutions ranked by DFT": 32, "forms that DFT began to relax": 9}, "other_forms": [{"form": "[Ga(C₆H₁₈N₄)(H₂O)₂]³⁺", "spin": "singlet", "shape": "octahedral", "donors": {"amine N (like atom 1) of C₆H₁₈N₄": 2, "amine N (like atom 2) of C₆H₁₈N₄": 2, "H₂O": 2}, "free_energy_above_it_with_no_outer_waters_kJ_per_mol": {"ωB97M-V": -0.6, "PBE0-D3(BJ)": -0.1, "r²SCAN-D4": 7.7, "LC-ωPBE-D3(BJ)": -5.2}}, {"form": "[Ga(C₆H₁₉N₄)(OH)(H₂O)]³⁺", "spin": "singlet", "shape": "trigonal bipyramidal", "donors": {"amine N (like atom 1) of C₆H₁₉N₄": 1, "amine N (like atom 2) of C₆H₁₉N₄": 2, "H₂O": 1, "OH": 1}, "the_ligands'_movable_protons_are_on": {"amine N (like atom 1)": 1}, "free_energy_above_it_with_no_outer_waters_kJ_per_mol": {"ωB97M-V": 13.2, "PBE0-D3(BJ)": 11.3, "r²SCAN-D4": 17.3, "LC-ωPBE-D3(BJ)": 8.1}}], "B3LYP-D4_harmonic_wavenumbers_cm⁻¹": "51i 71 93 104 128 142 157 170 184 189 195 207 228 233 279 280 282 286 311 324 340 343 378 390 426 432 453 458 503 521 550 576 616 647 654 728 798 821 842 877 885 900 924 951 981 1001 1025 1033 1056 1076 1084 1093 1115 1120 1148 1166 1190 1220 1267 1280 1300 1316 1328 1352 1373 1375 1384 1397 1414 1429 1446 1447 1455 1459 1462 1468 1477 1483 1532 1585 1590 1614 1627 1629 2683 3068 3080 3082 3088 3092 3093 3123 3140 3142 3152 3156 3160 3447 3476 3481 3498 3509 3545 3730 3736 3804 3806 3807", "B3LYP-D4_atoms_Å": "Ga 0.000 0.000 0.000; N -1.609 1.153 -0.672; C -2.754 1.074 0.269; C -2.231 0.817 1.680; N -1.259 -0.304 1.647; C -1.890 -1.646 1.540; C -0.947 -2.600 0.825; N -0.503 -2.007 -0.467; C -1.438 -2.278 -1.597; C -0.756 -2.320 -2.956; N -0.354 -0.982 -3.476; H -1.896 0.866 -1.611; H -1.286 2.121 -0.768; H -3.400 0.251 -0.063; H -3.345 1.999 0.249; H -3.065 0.587 2.360; H -1.705 1.701 2.063; H -0.688 -0.272 2.497; H -2.138 -2.029 2.540; H -2.825 -1.546 0.975; H -1.442 -3.567 0.653; H -0.050 -2.776 1.432; H 0.396 -2.440 -0.699; H -1.889 -3.270 -1.444; H -2.257 -1.544 -1.586; H 0.150 -2.942 -2.919; H -1.448 -2.764 -3.683; H 0.136 -1.075 -4.374; H -1.175 -0.386 -3.641; O 1.091 0.174 -1.526; O 1.614 -0.887 1.052; O 0.737 1.745 0.979; H 1.332 1.095 -1.703; H 0.287 -0.468 -2.791; H 1.726 -0.691 1.998; H 2.470 -0.697 0.633; H 1.688 1.715 1.178; H 0.585 2.615 0.571", "forms_compared_with_outer_waters": {"about": "Each is from its own search, and as DFT left it. Their free energies are by ωB97M-V and the learned potential's vibrations, and are unsure by about 10 kJ/mol. ", "forms": [{"form": "[Ga(C₆H₁₉N₄)(OH)(H₂O)₂]³⁺", "spin": "singlet", "shape": "octahedral", "donors": {"amine N (like atom 1) of C₆H₁₉N₄": 1, "amine N (like atom 2) of C₆H₁₉N₄": 2, "OH": 1, "H₂O": 2}, "the_ligands'_movable_protons_are_on": {"amine N (like atom 1)": 1}, "free_energy_kJ_per_mol": 0}, {"form": "[Ga(C₆H₁₈N₄)(H₂O)₂]³⁺", "spin": "singlet", "shape": "octahedral", "donors": {"amine N (like atom 1) of C₆H₁₈N₄": 2, "amine N (like atom 2) of C₆H₁₈N₄": 2, "H₂O": 2}, "free_energy_kJ_per_mol": 9}]}, "its_clusters_with_outer_waters": [{"hydrogen_bonds_given_to_the_outer_waters": 10, "hydrogen_bonds_taken_from_them": 1, "ωB97M-V_charge_on_them_e": 0.47, "B3LYP-D4_bonds_to_the_centre_Å": {"amine N (like atom 1) of C₆H₁₉N₄": [2.112], "amine N (like atom 2) of C₆H₁₉N₄": [2.112, 2.151], "OH": [1.894], "H₂O": [2.054, 2.066]}, "ωB97M-V_chemical_potential_less_that_with_no_outer_waters_kJ_per_mol": -43.5}], "the_first_cluster's_B3LYP-D4_atoms_Å": "Ga 0.000 0.000 0.000; N -1.440 1.141 -1.041; C -2.684 1.298 -0.252; C -2.377 1.162 1.239; N -1.527 -0.028 1.459; C -2.260 -1.316 1.394; C -1.332 -2.415 0.898; N -0.686 -2.004 -0.375; C -1.520 -2.304 -1.572; C -0.717 -2.527 -2.846; N -0.169 -1.286 -3.449; H -1.672 0.767 -1.965; H -1.006 2.051 -1.226; H -3.383 0.515 -0.573; H -3.157 2.270 -0.449; H -3.313 1.086 1.812; H -1.822 2.037 1.599; H -1.067 0.043 2.375; H -2.664 -1.577 2.383; H -3.109 -1.204 0.707; H -1.893 -3.352 0.762; H -0.535 -2.597 1.630; H 0.183 -2.538 -0.459; H -2.073 -3.237 -1.385; H -2.268 -1.510 -1.710; H 0.124 -3.209 -2.655; H -1.372 -2.997 -3.591; H 0.453 -1.500 -4.242; H -0.926 -0.647 -3.776; O 1.252 -0.143 -1.413; O 1.274 -0.871 1.356; O 0.648 1.822 0.725; H 1.764 0.670 -1.596; H 0.416 -0.754 -2.748; H 1.043 -0.681 2.307; H 2.246 -0.700 1.248; H 1.539 1.869 1.169; H 0.657 2.522 0.024; O -2.090 0.708 -4.045; H -2.640 0.704 -4.841; H -1.440 1.451 -4.159; O -0.160 2.599 -4.139; H 0.665 2.130 -4.394; H 0.007 2.916 -3.227; O 3.009 2.028 1.957; H 3.570 2.766 1.674; H 3.490 1.196 1.711; O 2.383 -1.420 -4.821; H 2.713 -1.704 -3.932; H 2.949 -1.860 -5.473; O 2.245 1.307 -4.791; H 2.730 1.669 -5.548; H 2.324 0.321 -4.864; O 1.921 1.877 4.478; H 1.429 2.693 4.654; H 2.358 2.021 3.605; O 0.638 3.415 -1.465; H 1.530 3.088 -1.751; H 0.715 4.377 -1.375; O 3.007 -1.932 -2.209; H 2.843 -2.813 -1.842; H 2.307 -1.327 -1.815; O 5.140 -0.612 -1.154; H 4.424 -1.123 -1.610; H 5.177 0.238 -1.619; O 2.817 2.069 -2.250; H 3.753 2.225 -2.059; H 2.755 1.837 -3.210; O 0.370 -0.225 3.771; H 0.366 -0.887 4.478; H 0.898 0.543 4.114; O 3.934 -0.385 1.238; H 4.453 -0.898 1.876; H 4.418 -0.450 0.368"}], "run_times": ["a search by a learned potential (OrbMol-v2, with a cheap continuum), with single points by B3LYP-D4 in C-PCM water in PySCF, 2 runs (3 to 22 atoms): 18 to 231 s each on 8 vCPUs (AMD EPYC).", "relaxation of the likeliest forms by B3LYP-D4 in C-PCM water, in PySCF, 2 runs (19 to 28 atoms): 279 to 287 s each on 8 vCPUs (AMD EPYC).", "a search by a learned potential (OrbMol-v2, with a cheap continuum), with single points and forces by B3LYP-D4 in C-PCM water in PySCF (22 atoms): 124 s on 8 vCPUs (Intel Xeon).", "relaxation of the likeliest forms by B3LYP-D4 in C-PCM water, in PySCF (3 atoms): 17 s on 4 vCPUs (AMD EPYC).", "vibrations by B3LYP-D4 in C-PCM water, in PySCF (3 atoms): 5 s on 4 vCPUs (AMD EPYC).", "def2-TZVPD single points in PySCF, in four functionals in SMD water, and in ωB97M-V also in C-PCM and a vacuum, 8 runs (3 to 28 atoms): 11 to 744 s each on 4 vCPUs (AMD EPYC, Intel Xeon).", "vibrations by B3LYP-D4 in C-PCM water, in PySCF, 4 runs (19 to 35 atoms): 291 to 1,891 s each on 16 vCPUs (AMD EPYC, Intel Xeon).", "a search of outer waters by a learned potential (OrbMol-v2, with a cheap continuum), 8 runs (55 to 74 atoms): 715 to 1,964 s each on 32 vCPUs (AMD EPYC, Intel Xeon).", "relaxation with outer waters by B3LYP-D4 in C-PCM water, in PySCF, 6 runs (55 to 64 atoms): 715 to 1,029 s each on 16 vCPUs (AMD EPYC, Intel Xeon).", "vibrations with outer waters by B3LYP-D4 in C-PCM water, in PySCF, 20 runs (55 to 74 atoms): 1,542 to 4,910 s each on 32 vCPUs (AMD EPYC, Intel Xeon).", "def2-TZVPD single points in PySCF, in three functionals in SMD water, 3 runs (55 atoms): 912 to 1,044 s each on 16 vCPUs (AMD EPYC).", "a search by a learned potential (OrbMol-v2, with a cheap continuum), with single points by B3LYP-D4 in C-PCM water in PySCF (28 atoms): 224 s on 16 vCPUs (AMD EPYC).", "def2-TZVPD single points in PySCF, in three functionals in SMD water, 5 runs (64 to 74 atoms): 845 to 1,731 s each on 32 vCPUs (AMD EPYC, Intel Xeon).", "a search by a learned potential (OrbMol-v2, with a cheap continuum), with single points and forces by B3LYP-D4 in C-PCM water in PySCF (44 atoms): 1,429 s on 16 vCPUs (AMD EPYC).", "relaxation of the likeliest forms by B3LYP-D4 in C-PCM water, in PySCF (38 atoms): 1,692 s on 16 vCPUs (AMD EPYC).", "def2-TZVPD single points in PySCF, in four functionals in SMD water, and in ωB97M-V also in C-PCM and a vacuum, 4 runs (35 to 38 atoms): 1,146 to 1,583 s each on 8 vCPUs (Intel Xeon).", "vibrations by B3LYP-D4 in C-PCM water, in PySCF (38 atoms): 1,354 s on 32 vCPUs (AMD EPYC).", "relaxation with outer waters by B3LYP-D4 in C-PCM water, in PySCF, 2 runs (71 to 74 atoms): 841 to 1,423 s each on 32 vCPUs (AMD EPYC)."]}